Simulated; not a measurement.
{"formula": "Sc3Ir2PdAl3", "space_group": "P-62m", "property": "Bader charges", "method": {"name": "r²SCAN, with Bader's analysis of the density", "program": "our DFT code", "known_error": "In our tests on over 100 crystals, our DFT code's and VASP's mean charges of an element differed by 0.01 e in the median, and by about 0.3 e at most, in perchlorates, where our DFT code's match a calculation with all the electrons."}, "notes": ["A Bader charge is not an oxidation state: in a salt it's usually smaller, and in an alloy it also counts how the atoms share the space.", "Our own script averages the atoms' charges, and gives any maximum of the density on a bond between two like atoms of a non-metal or metalloid to those atoms.", "Electrons between the atoms, as in an electride, count as an atom's unless the density has a maximum there.", "The values leave out spin–orbit coupling."], "values": {"mean_charges_e": {"Sc": 1.61, "Ir": -3.07, "Pd": -3.21, "Al": 1.5}, "mean_basin_volumes_Å3": {"Sc": 10.7, "Ir": 32.2, "Pd": 30.8, "Al": 9.1}}, "structure": {"cell": {"a": 6.827, "c": 3.828}, "sites": [["Sc", "3f", 0.4153, 0, 0], ["Ir", "2d", "1/3", "2/3", 0.5], ["Pd", "1a", 0, 0, 0], ["Al", "3g", 0.7485, 0, 0.5]], "relaxed_in": "r²SCAN", "starting_structure": "a calculated one from the Open Quantum Materials Database"}, "ground_state": {"method": "r²SCAN", "program": "our DFT code", "energy_above_hull_meV_per_atom": 81, "magnetic_order": "none"}, "run_times": {"this_property": ["Our DFT code, r²SCAN single point with Bader charges (9 atoms, 637 k-points): 30 s on 4 vCPUs (AMD EPYC)."]}}